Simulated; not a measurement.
{"material": "amorphous Sb₁₈Ge₁₄Se₆₈", "family": "selector and phase-change alloys", "design": {"base": "Se", "second": "Ge", "second_percent": 14, "third": "Sb", "third_percent": 18, "fourth": null, "fourth_percent": 0}, "nominal_atomic_percent": {"Ge": 14.0, "Sb": 18.0, "Se": 68.0}, "method": "A learned potential (a NEP) cooled 6 melts of about 100 atoms (starting temperature 1200 K) at 0.7 K/ps, under 0.3 GPa, and another, PET-MAD, annealed them. r²SCAN+rVV10 then relaxed each glass's atoms and volume at 0 K. The melts were cooled under a load, which was chosen to bring six trial glasses near their measured densities. So fast a quench leaves more disorder than a real glass has, and the composition may really crystallise or unmix. VASP then calculated the cells in r²SCAN+rVV10 at one k-point, without spin. A cell counts as relaxed if no force is over 0.15 eV/Å. A learned potential proposes how the ions follow a strain or a field, and directions in which it slides are pinned. That can leave one cell's modulus a fifth too high. The moduli are Voigt's averages, an upper bound. Neighbours are counted within 0.4 Å of the sum of their covalent radii but not across four-membered rings, and their means are over the atoms. The mean bond length averages each kind of bond's median. The formation energy is from the elements' crystals and molecules, whose runs had their own cutoff and k-meshes, with no correction. The electrons' responses are plain r²SCAN's. The spectrum is of independent electrons on a finer mesh, with the empty bands raised by HSE06's shift. Tauc's line is fitted where α is 100,000 to 400,000 per cm. The index is at 1550 nm, from that spectrum alone. The index leaves out the defects' absorption, below the Tauc gap or under 0.25 eV in r²SCAN. A nearly gapless cell's index can be a fifth from the others'.", "check_against_measurements": {"summary": "Against measurements on chalcogenide films and glasses, this method's mean error, and its root-mean-square error in a change, were: density 3% low and 4% (32 cases, and 1 with no value); Young's modulus 14% low and 20% (32 cases); index 7% high and 11% (18 cases); dielectric constant κ 4% high and 24% (8 cases, and 2 with no value); Tauc gap 22% low and 29% (27 cases). Over amorphous materials of all sorts, they were 1% high and 2% for 50 bond lengths, and 1% high and 13% for 53 coordination numbers. Between like materials the Tauc gap did no better than predicting no change. There were too few cases to judge dielectric constant κ. No formation energy or thermal conductivity was compared.", "properties": {"density": {"bar": "met", "least_change_taken_as_resolved": "10%"}, "Young's modulus": {"bar": "missed, with an error in a change of 20%, against a bar of 13% and 44% for predicting no change", "least_change_taken_as_resolved": "22%"}, "refractive index": {"bar": "missed, with an error in a change of 11%, against a bar of 3.5% and 22% for predicting no change", "least_change_taken_as_resolved": "13%"}, "mean bond length": {"bar": "missed, with an error in a change of 2.7% among films, against a bar of 2% and 22% for predicting no change", "least_change_taken_as_resolved": "4%"}, "mean coordination number": {"bar": "missed, with an error in a change of 13% (15% among films), against a bar of 10% and 69% for predicting no change", "least_change_taken_as_resolved": "17%"}}, "failed": {"Tauc gap, between like materials": "an error in a change of 29%, against a bar of 9% and 24% for predicting no change"}}, "remarks": ["Tauc's line is fitted to the cells' mean r²SCAN spectrum of independent electrons, raised by that much, where α is 100,000 to 400,000 cm⁻¹."], "density_g_per_cm3": {"mean": 4.706, "standard_error": 0.033, "cells": 6}, "youngs_modulus_gpa": {"mean": 17.812, "standard_error": 0.689, "cells": 6}, "refractive_index": {"mean": 2.817, "standard_error": 0.049, "cells": 4}, "tauc_gap_ev": {"mean": 1.599, "standard_error": 0.066, "cells": 4}, "mean_coordination": {"mean": 2.51, "standard_error": 0.016, "cells": 6}, "mean_bond_length_angstrom": {"mean": 2.492, "standard_error": 0.003, "cells": 6}, "formation_energy_ev_per_atom": {"mean": -0.162, "standard_error": 0.002, "cells": 6}, "reuss_lower_bound_on_youngs_modulus_gpa": 16.322, "neighbours": {"Ge": {"Se": {"number": 4.0, "median_distance_angstrom": 2.377}}, "Sb": {"Se": {"number": 3.194, "median_distance_angstrom": 2.632}}, "Se": {"Ge": {"number": 0.824, "median_distance_angstrom": 2.377}, "Sb": {"number": 0.846, "median_distance_angstrom": 2.632}, "Se": {"number": 0.353, "median_distance_angstrom": 2.362}}}, "spectrum": {"note": "Near and below the gap it includes the defect states that so fast a quench leaves.", "photon_energy_ev": [0.6, 1.1, 1.6, 2.1, 2.6, 3.1, 3.6, 4.1, 4.6], "epsilon_2": [5.997, 1.75, 0.785, 1.992, 5.21, 8.03, 9.296, 9.646, 9.267]}, "notes_on_the_results": {"remarks": ["Cell 1 gave no response to a field. Its gap in r²SCAN is under 0.25 eV, which is too narrow for a finite field.", "Cell 2 gave no response to a field. Its gap in r²SCAN is under 0.25 eV, which is too narrow for a finite field.", "Cell 3 gave no response to a field. Its gap in r²SCAN is under 0.25 eV, which is too narrow for a finite field.", "HSE06's highest filled and lowest empty levels at Γ, which may be a defect's, lie 0.24, 0.47, 0.21, 0.55 eV apart in the cells. It puts the six levels on each side of the gap 0.45 eV further apart, on average, than r²SCAN does.", "The cells' own indices are 2.746, 2.946, 2.833, 2.738, and those cells' mean density is 4.703 g/cm³."]}, "run_times": ["melt and quench on a learned NEP in LAMMPS, and an anneal on PET-MAD-S 1.6, 6 runs (100 atoms): 1,057 to 1,222 s each on 4 vCPUs (AMD EPYC).", "r²SCAN+rVV10 relaxation in VASP, 6 runs (100 atoms): 393 to 1,211 s each on 16 vCPUs (AMD EPYC, Intel Xeon).", "r²SCAN response to a field in VASP, with no result, 3 runs: 79 to 147 s each on 16 vCPUs (AMD EPYC, Intel Xeon).", "r²SCAN+rVV10 elastic constants in VASP, 6 runs (100 atoms): 704 to 1,380 s each on 16 vCPUs (AMD EPYC, Intel Xeon).", "HSE06 levels in VASP, 4 runs (100 atoms): 166 to 777 s each on 16 vCPUs (AMD EPYC).", "r²SCAN optical spectrum in VASP, 4 runs (100 atoms): 443 to 633 s each on 16 vCPUs (AMD EPYC, Intel Xeon).", "r²SCAN response to a field in VASP (100 atoms): 2,219 s on 16 vCPUs (Intel Xeon).", "r²SCAN+rVV10 force constants in VASP (100 atoms): 930 s on 16 vCPUs (Intel Xeon)."]}